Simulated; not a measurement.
{"material": "amorphous SiO₂/largely crystalline HfO₂ with an oxide layer of 75% Sm and 25% Zr", "family": "dipole layers between amorphous silica and largely crystalline hafnia", "design": {"dopant": "Zr", "codopant": "Sm", "share": 75}, "added_cations_1e14_per_cm2": {"Sm": 5.44, "Zr": 1.81}, "method": "Learned potentials made this structure. NEP89 quenched the two films, and PET-MAD relaxed them, and then, with every mass set to 25 u, melted the middle of the stack at 5000 K, held it at 3200 K for 4.5 ps, cooled it to 1400 K in 9 ps and then to 100 K, and relaxed it. r²SCAN in our DFT code at 500 eV (PAW, Γ point, dipole correction) then relaxed it for up to 12 steps, towards 0.12 eV/Å. Atoms tagged 0 stayed where the potentials put them, and those tagged 2 moved as one body. The undoped stacks' and crystalline oxides' values were calculated beforehand in our DFT code, with the same PAW files. A threshold shift is the vacuum step of a blank, which is the same stack with a layer of HfO₂, less this stack's. The learned potential is poor for open 4f shells, so it melted Y in place of Sm, and only the DFT relaxation tells the two apart. There Sm is trivalent, with its 4f electrons held in the core, so their levels are left out of the gap.", "check_against_measurements": "This method missed its check: for six elements, differences between mean shifts were 0.32 V off, where 0.25 was allowed and predicting no change gives 0.44. That supports a large change's direction, and not its size. The other quantities are unchecked. No measured shift was compared for Sm. No measured shift was compared for Zr.", "limits": "There is no silicon channel, gate metal or fixed charge, and the layer was put at the interface by hand. The potentials have no explicit long-range electrostatics. PET-MAD's energies favour large dipoles more than r²SCAN's do, so it probably exaggerates differences between layers. The slab's free faces can set its gap. The melt's height is fixed by an assumed volume for each oxide, which the added thickness mostly repeats.", "note": "This is one small glass. Its step scatters from glass to glass by 0.6 to 1.2 V, depending on the layer, so only the mean of many is a prediction. A state's shares are as our DFT code divides it among the atoms, and another division would give other shares.", "caution": "Some of these results are doubtful; see the notes after them.", "zero_of_the_shifts": "The blank only adds HfO₂ to HfO₂, which should shift nothing, yet its vacuum step lies 0.26 ± 0.05 V from that of the stack with no layer, for an unknown cause. So the zero of these shifts is unsure by about that much, and those from the blank were mostly more negative than the measured ones.", "threshold_shift_of_all_cells_V": {"mean": -0.406, "standard_error": 0.067, "cells": 128, "mean_from_the_stack_with_no_layer": -0.142}, "r2SCAN": {"vacuum_step_hafnia_less_silica_eV": -1.84, "slab_gap_eV": 3.645, "highest_filled_state_shares": {"O": 0.94, "Si": 0.01, "Hf": 0.01, "Zr": 0.0, "Sm": 0.04}, "lowest_empty_state_shares": {"O": 0.4, "Si": 0.0, "Hf": 0.6, "Zr": 0.0, "Sm": 0.0}, "threshold_shift_V": 1.066, "largest_force_left_eV_per_angstrom": 0.77, "dopants": {"Sm": {"effective_coordination_number": 5.48, "oxygen_bond_angstrom": 2.345, "share_of_its_oxygens_on_Si": 0.28, "share_of_its_oxygens_on_Hf": 0.6}, "Zr": {"effective_coordination_number": 4.9, "oxygen_bond_angstrom": 2.05, "share_of_its_oxygens_on_Si": 0.27, "share_of_its_oxygens_on_Hf": 0.55}}, "Si_O_Si_bridges": 46, "oxygens_on_one_Si": 5, "O_O_bonds": 0}, "structure_from_the_learned_potentials": {"cell_angstrom": [10.5, 10.5, 29.0], "elements": "O O O O O O Si O O O O Si O Si O O O O O O Si Si O O O Si O O Si Si O O Si O O O Si Si O O O Si O Si O Si O O O O O Si Si Si O O Si Si O Si O Si O Si O O O Si O O O Si O O O Hf O O O Hf Hf Hf O O O Hf Hf O O O O O O O O O O O Hf O O Hf O Hf O Hf O O Hf Hf O O Hf O O Hf Hf Hf O O O O O Hf Hf Hf O O O O O O Hf O O O Hf Hf O O Hf Hf O O O Zr O O Sm Sm O Sm O O O Sm O Sm O O Zr O O O Sm", "tags": "100011010110110101000100011010111101001101001011100110001101101100100010121122221211212212122221111112212112212121122112222121111212211211122212111111111111111111111", "positions_angstrom": [[0.306, 5.731, 13.19], [0.661, 9.747, 8.02], [6.392, 0.08, 5.755], [7.056, 6.276, 7.645], [7.086, 2.559, 11.451], [6.657, 4.293, 9.488], [3.548, 4.322, 8.267], [1.6, 0.269, 13.024], [1.014, 5.761, 5.397], [1.695, 9.583, 10.588], [5.814, 10.222, 13.55], [2.032, 4.522, 5.696], [5.563, 6.634, 10.77], [6.908, 9.404, 9.829], [0.21, 8.219, 5.902], [8.523, 2.138, 9.245], [8.786, 9.761, 6.745], [3.59, 5.382, 9.477], [6.623, 9.384, 8.17], [3.448, 2.837, 8.914], [7.683, 5.137, 8.576], [5.342, 9.244, 12.336], [4.848, 4.446, 7.298], [6.923, 8.059, 5.82], [3.56, 4.6, 5.044], [10.371, 5.69, 9.342], [4.96, 4.171, 11.434], [0.083, 6.417, 7.809], [1.504, 10.467, 9.234], [8.781, 2.547, 7.77], [7.542, 7.992, 10.258], [1.549, 2.848, 11.794], [2.59, 10.024, 11.87], [3.704, 8.958, 12.415], [0.452, 0.403, 5.642], [2.891, 2.417, 14.084], [10.4, 6.648, 6.199], [6.131, 1.59, 6.323], [0.333, 4.101, 9.715], [5.986, 4.213, 18.663], [1.228, 3.154, 5.247], [2.389, 1.806, 12.725], [7.602, 1.926, 6.882], [0.953, 1.858, 6.208], [0.36, 6.604, 10.594], [5.069, 4.354, 5.691], [8.776, 5.744, 9.574], [5.576, 9.635, 10.766], [9.65, 2.122, 11.415], [2.431, 1.623, 6.818], [10.278, 2.245, 7.262], [0.47, 2.685, 10.589], [8.243, 1.656, 10.734], [3.51, 1.493, 8.01], [5.62, 2.829, 5.371], [5.017, 1.381, 7.476], [7.121, 6.951, 11.508], [6.541, 4.068, 11.109], [8.871, 6.285, 5.712], [4.326, 5.611, 10.926], [0.886, 1.427, 9.619], [7.275, 6.494, 6.054], [7.335, 5.29, 11.864], [10.326, 6.947, 12.121], [2.263, 4.556, 7.308], [8.531, 4.134, 7.638], [7.886, 0.091, 10.486], [10.399, 9.663, 6.575], [6.222, 5.468, 5.299], [3.064, 0.186, 8.819], [0.84, 8.08, 12.71], [7.186, 9.444, 6.634], [9.308, 9.487, 18.17], [4.014, 10.298, 23.943], [4.004, 1.972, 16.666], [9.212, 8.167, 19.742], [9.251, 2.652, 21.942], [7.511, 7.858, 23.898], [7.516, 10.301, 23.946], [5.762, 3.899, 23.526], [5.661, 2.543, 19.802], [7.513, 1.241, 22.421], [10.36, 3.156, 15.189], [7.546, 1.84, 20.252], [4.012, 2.606, 23.893], [0.495, 0.134, 18.4], [4.017, 6.486, 22.42], [9.264, 0.122, 22.132], [7.468, 6.745, 20.212], [4.011, 5.049, 23.951], [9.538, 7.767, 15.022], [2.257, 2.645, 21.941], [0.517, 5.045, 23.956], [9.259, 7.899, 21.94], [5.766, 0.123, 22.129], [3.92, 1.416, 20.168], [2.34, 8.097, 14.927], [0.565, 5.2, 16.675], [2.26, 2.827, 19.821], [9.359, 1.538, 18.081], [0.472, 1.422, 20.258], [5.766, 9.151, 23.518], [5.76, 2.649, 21.938], [5.751, 8.044, 19.836], [7.512, 5.05, 23.955], [9.377, 2.698, 19.794], [5.513, 6.823, 18.151], [0.507, 2.603, 23.896], [9.261, 3.9, 23.53], [7.6, 0.131, 17.89], [5.765, 5.37, 22.136], [2.528, 4.184, 18.217], [7.514, 6.489, 22.426], [4.028, 6.705, 20.355], [0.441, 0.342, 16.307], [2.267, 9.148, 23.518], [0.518, 6.483, 22.423], [9.432, 1.535, 15.688], [9.134, 0.102, 14.302], [2.273, 7.895, 21.934], [7.506, 2.607, 23.899], [4.021, 7.856, 23.891], [9.265, 5.373, 22.143], [2.255, 8.172, 19.8], [4.013, 1.237, 22.418], [0.429, 5.482, 18.59], [0.556, 6.769, 20.267], [4.024, 3.904, 20.265], [0.574, 3.957, 19.952], [0.522, 7.854, 23.89], [7.285, 9.288, 19.555], [2.265, 5.367, 22.133], [9.264, 9.152, 23.523], [2.912, 5.385, 15.119], [8.924, 4.328, 18.748], [0.515, 10.294, 23.949], [7.499, 5.635, 18.147], [3.771, 0.474, 18.056], [2.158, 9.402, 17.998], [2.262, 0.119, 22.13], [0.513, 1.235, 22.423], [2.263, 3.899, 23.526], [2.412, 6.744, 18.343], [5.766, 7.898, 21.934], [7.49, 1.607, 16.244], [4.109, 5.304, 18.87], [4.125, 9.179, 19.507], [7.712, 5.514, 16.272], [3.416, 7.941, 16.684], [0.526, 9.343, 14.575], [6.36, 7.948, 12.713], [7.797, 8.859, 14.411], [0.53, 9.252, 19.98], [4.376, 9.823, 16.524], [8.734, 7.265, 12.303], [5.514, 0.877, 15.448], [3.261, 6.082, 12.028], [2.182, 3.458, 15.921], [5.792, 1.0, 18.436], [9.308, 6.792, 18.306], [2.243, 6.493, 13.639], [2.017, 1.557, 18.266], [7.027, 9.582, 16.348], [3.4, 0.967, 11.708], [9.589, 5.505, 15.181]]}, "structure_after_r2SCAN": {"cell_angstrom": [10.5, 10.5, 29.0], "elements": "O O O O O O Si O O O O Si O Si O O O O O O Si Si O O O Si O O Si Si O O Si O O O Si Si O O O Si O Si O Si O O O O O Si Si Si O O Si Si O Si O Si O Si O O O Si O O O Si O O O Hf O O O Hf Hf Hf O O O Hf Hf O O O O O O O O O O O Hf O O Hf O Hf O Hf O O Hf Hf O O Hf O O Hf Hf Hf O O O O O Hf Hf Hf O O O O O O Hf O O O Hf Hf O O Hf Hf O O O Zr O O Sm Sm O Sm O O O Sm O Sm O O Zr O O O Sm", "tags": "100011010110110101000100011010111101001101001011100110001101101100100010121122221211212212122221111112212112212121122112222121111212211211122212111111111111111111111", "positions_angstrom": [[0.331, 5.79, 12.944], [0.661, 9.747, 8.02], [6.392, 0.08, 5.755], [7.056, 6.276, 7.645], [7.093, 2.553, 11.464], [6.673, 4.28, 9.5], [3.548, 4.322, 8.267], [1.504, 0.343, 12.881], [1.014, 5.761, 5.397], [1.621, 9.561, 10.514], [5.606, 10.242, 13.468], [2.032, 4.522, 5.696], [5.608, 6.556, 10.718], [6.891, 9.396, 9.811], [0.21, 8.219, 5.902], [8.521, 2.142, 9.247], [8.786, 9.761, 6.745], [3.587, 5.381, 9.472], [6.623, 9.384, 8.17], [3.448, 2.837, 8.914], [7.683, 5.137, 8.576], [5.259, 9.237, 12.261], [4.848, 4.446, 7.298], [6.923, 8.059, 5.82], [3.56, 4.6, 5.044], [10.353, 5.694, 9.288], [4.944, 4.13, 11.429], [0.083, 6.417, 7.809], [1.497, 10.478, 9.196], [8.781, 2.547, 7.77], [7.536, 7.997, 10.255], [1.534, 2.909, 11.659], [2.49, 9.977, 11.807], [3.621, 8.921, 12.31], [0.452, 0.403, 5.642], [2.902, 2.464, 13.846], [10.4, 6.648, 6.199], [6.131, 1.59, 6.323], [0.281, 4.106, 9.65], [5.515, 4.691, 18.124], [1.228, 3.154, 5.247], [2.331, 1.806, 12.519], [7.602, 1.926, 6.882], [0.953, 1.858, 6.208], [0.391, 6.684, 10.441], [5.069, 4.354, 5.691], [8.761, 5.745, 9.59], [5.532, 9.608, 10.698], [9.653, 2.093, 11.388], [2.431, 1.623, 6.818], [10.278, 2.245, 7.262], [0.421, 2.693, 10.499], [8.234, 1.636, 10.725], [3.51, 1.493, 8.01], [5.62, 2.829, 5.371], [5.017, 1.381, 7.476], [7.102, 6.945, 11.485], [6.53, 4.052, 11.109], [8.871, 6.285, 5.712], [4.326, 5.588, 10.915], [0.868, 1.436, 9.558], [7.275, 6.494, 6.054], [7.283, 5.251, 11.955], [10.336, 7.028, 11.937], [2.263, 4.556, 7.308], [8.531, 4.134, 7.638], [7.855, 0.086, 10.468], [10.399, 9.663, 6.575], [6.222, 5.468, 5.299], [3.064, 0.186, 8.819], [0.763, 8.208, 12.532], [7.186, 9.444, 6.634], [8.82, 9.922, 17.585], [3.491, 10.763, 23.368], [3.686, 2.741, 16.58], [8.777, 8.595, 19.196], [8.727, 3.116, 21.366], [6.987, 8.323, 23.322], [6.993, 10.766, 23.371], [5.238, 4.364, 22.95], [5.119, 3.031, 19.218], [6.99, 1.706, 21.846], [9.624, 3.301, 14.51], [7.012, 2.347, 19.69], [3.488, 3.07, 23.318], [-0.01, 0.609, 17.946], [3.493, 6.95, 21.845], [8.74, 0.586, 21.557], [6.98, 7.128, 19.624], [3.488, 5.513, 23.376], [9.377, 7.817, 14.777], [1.733, 3.11, 21.365], [-0.007, 5.51, 23.38], [8.735, 8.364, 21.365], [5.242, 0.587, 21.553], [3.33, 1.891, 19.654], [2.262, 8.221, 14.719], [-0.06, 5.286, 16.095], [1.691, 3.36, 19.303], [8.845, 1.959, 17.546], [-0.053, 1.902, 19.706], [5.243, 9.615, 22.943], [5.236, 3.114, 21.362], [5.358, 8.48, 19.305], [6.988, 5.515, 23.38], [8.819, 3.174, 19.191], [5.078, 7.212, 17.656], [-0.017, 3.068, 23.321], [8.737, 4.365, 22.955], [6.976, 0.452, 17.526], [5.242, 5.834, 21.561], [1.874, 4.752, 17.784], [6.99, 6.953, 21.85], [3.529, 7.175, 19.77], [0.144, 0.864, 15.876], [1.744, 9.612, 22.943], [-0.006, 6.947, 21.848], [8.911, 1.684, 15.269], [8.691, 0.052, 14.215], [1.749, 8.359, 21.358], [6.983, 3.072, 23.323], [3.497, 8.321, 23.316], [8.741, 5.838, 21.568], [1.763, 8.588, 19.188], [3.49, 1.701, 21.843], [-0.057, 5.891, 17.943], [0.102, 7.219, 19.663], [3.501, 4.379, 19.678], [-0.038, 4.445, 19.404], [-0.002, 8.318, 23.315], [6.932, 9.736, 19.322], [1.742, 5.832, 21.558], [8.741, 9.617, 22.948], [2.697, 5.386, 14.957], [8.362, 4.72, 18.032], [-0.009, 10.759, 23.374], [7.009, 6.132, 17.564], [3.232, 1.064, 17.594], [1.68, 9.969, 17.585], [1.738, 0.584, 21.554], [-0.011, 1.7, 21.848], [1.739, 4.364, 22.951], [1.989, 7.267, 17.686], [5.243, 8.363, 21.358], [6.92, 1.622, 15.798], [3.593, 5.754, 18.261], [3.767, 9.554, 18.688], [7.096, 6.376, 15.64], [3.594, 8.591, 16.362], [0.281, 9.454, 14.47], [6.294, 7.948, 12.663], [7.349, 8.759, 14.72], [0.016, 9.696, 19.474], [3.64, 10.71, 15.838], [8.722, 7.123, 12.208], [4.852, 1.626, 14.762], [3.31, 6.114, 12.014], [1.608, 3.605, 15.649], [5.262, 1.34, 18.1], [8.826, 7.226, 17.75], [2.172, 6.6, 13.548], [1.441, 2.148, 17.698], [6.136, 9.443, 16.567], [3.348, 0.913, 11.583], [8.979, 5.58, 14.407]]}, "notes_on_the_results": {"known_limit": "Where our DFT code holds a lanthanide's 4f shell in the core, it uses pslibrary's PAW files with an added f projector. That projector was set by agreement with VASP, so a repeat in VASP isn't wholly independent. "}, "run_times": ["melt and quench of 2 cells with the learned potential PET-MAD, 64 runs (165 atoms): 2,221 to 6,675 s each on 4 vCPUs (AMD EPYC, Intel Xeon).", "r²SCAN relaxation in our DFT code, 128 runs (165 atoms): 161 to 1,222 s each on 16 vCPUs (AMD EPYC, Intel Xeon).", "HSE06 single point in our DFT code, 4 runs (165 atoms): 526 to 1,057 s each on 16 vCPUs (AMD EPYC, Intel Xeon)."]}